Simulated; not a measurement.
{"formula": "Gd3Ag3GeSi2", "space_group": "P-62m", "property": "orbital make-up of the electronic states", "method": {"name": "r²SCAN, with Löwdin's projections of the states", "program": "our DFT code", "known_error": "In our tests on 61 crystals, our DFT code and VASP agreed within 0.05 eV on a centre and 1 point on a share nine times in ten, but another choice of orbitals often changes a share by 10 to 60% of itself, and typically moves a centre by 0.1 eV, or by 0.3 for an early metal's d and 0.7 for a metal's p."}, "notes": ["Our DFT code projects the states on free atoms' orbitals, made orthogonal by Löwdin's method, and our own script averages over energy, so counts and shares are approximate.", "A shell's centre is the mean energy of the middle 80% of its filled states, over all its element's atoms, and its marks are the means around their 10% and 90% points. Its count includes its share of the bonds, so a formally empty shell has one too.", "r²SCAN puts Gd's filled 4f states about 3 eV too high, and its empty ones too low.", "Energies are from the Fermi level, and states are counted down to −12 eV, or −17 for Gd 5d, Ge 4s, Ge 4p and Si 3p. A shell may have gaps between its marks, so its centre is a mean and needn't be a level. Weight in a distant band can pull a mark far out, and the centre too.", "Densities of states are of both spins, and are converged to about 5%, except beside narrow peaks and in dips. Those at the Fermi level are averaged over about 0.1 eV, so beside a steep edge they take in its tail.", "The rest of the states lies in shells that aren't named, such as most elements' outer s, or in no orbital, as between the atoms. Most metals' empty p shells aren't projected on, so their neighbours' counts and shares take in part of that weight.", "The d shell of Gd is wide enough to take in part of the neighbours' states, so its weight in the filled states and at the Fermi level can be too high.", "These states are calculated without spin–orbit coupling, which would split Gd 4f.", "The remaining notes are on the crystal's structure and ground state.", "r²SCAN can choose the wrong magnetic order in a metal."], "caution": "The crystal's structure or ground state is in some doubt; see the notes after the results.", "structure": {"cell": {"a": 7.119, "c": 4.244}, "sites": [["Gd", "3f", 0.416, 0, 0], ["Ag", "3g", 0.7439, 0, 0.5], ["Ge", "1a", 0, 0, 0], ["Si", "2d", "1/3", "2/3", 0.5]], "relaxed_in": "r²SCAN", "starting_structure": "a calculated one from the Open Quantum Materials Database"}, "values": {"filled_shells": {"Gd 5d": {"electrons_per_atom": 2.2, "centre_eV": -2.51, "lower_mark_eV": -7.0, "upper_mark_eV": -0.6}, "Gd 4f": {"electrons_per_atom": 7.0, "centre_eV": -5.33, "lower_mark_eV": -5.4, "upper_mark_eV": -5.2}, "Ag 4d": {"electrons_per_atom": 9.7, "centre_eV": -5.15, "lower_mark_eV": -5.8, "upper_mark_eV": -4.1}, "Ge 4s": {"electrons_per_atom": 1.5, "centre_eV": -8.54, "lower_mark_eV": -9.5, "upper_mark_eV": -3.3}, "Ge 4p": {"electrons_per_atom": 3.3, "centre_eV": -2.44, "lower_mark_eV": -5.7, "upper_mark_eV": -0.6}, "Si 3p": {"electrons_per_atom": 3.2, "centre_eV": -2.27, "lower_mark_eV": -5.2, "upper_mark_eV": -0.8}}, "states_at_the_fermi_level_per_eV_per_atom": 0.097, "mean_states_per_eV_per_atom_in_ranges_from_the_fermi_level": {"−1.5 to 0 eV": 0.55, "−0.3 to 0 eV": 0.18, "0 to 0.3 eV": 0.098, "0 to 1.5 eV": 0.48}, "shares_at_the_fermi_level_percent": {"Gd 5d": 50, "Ge 4p": 22, "Si 3p": 12, "Ag 4d": 7, "Gd 4f": 3, "the rest": 6}, "states_at_the_fermi_level_per_eV_per_atom_of_its_element": {"Gd 5d": 0.15, "Gd 4f": 0.008, "Ag 4d": 0.019, "Ge 4s": 0.002, "Ge 4p": 0.19, "Si 3p": 0.054}}, "ground_state": {"method": "r²SCAN", "program": "our DFT code", "energy_above_hull_meV_per_atom": 0, "magnetic_order": "antiferromagnetic", "kind_of_order_is_decided_in_this_method": false}, "notes_on_the_results": {"notes": ["Within 1.5 eV of the Fermi level the density of states, per eV and atom and averaged over about 0.1 eV, is highest (1.57) at the upper end of that range. Within 1.5 eV of the Fermi level it is lowest (0.080) at +0.10 eV.", "The remaining notes are on the crystal's structure and ground state.", "The magnetic order is undecided, since the lowest states are too close to rank with confidence."]}, "run_times": {"this_property": ["Our DFT code, r²SCAN single point with density of states (18 atoms, 135 k-points, 864-point k-mesh for the density of states, spin-polarised): 9.3 min on 16 vCPUs (Intel Xeon)."]}}